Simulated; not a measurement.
{"formula": "Pd5CdAs", "space_group": "P4/mmm", "property": "electric field gradients and quadrupole couplings", "method": {"name": "r²SCAN", "program": "dft", "known_error": "In our tests on 74 crystals, 83 quadrupole couplings of various elements lay typically 10% from the measured ones, and within 25% four times in five, though small ones can be far off."}, "caution": "Some of these results are doubtful; see the notes after them.", "values": {"sites": null}, "structure": {"cell": {"a": 4.005, "c": 7.043}, "sites": [["Pd", "1a", 0, 0, 0], ["Pd", "4i", 0, 0.5, 0.2896], ["Cd", "1c", 0.5, 0.5, 0], ["As", "1b", 0, 0, 0.5]], "relaxed_in": "r²SCAN", "starting_structure": "a calculated one from the Materials Project"}, "ground_state": {"method": "r²SCAN", "program": "dft", "energy_above_hull_meV_per_atom": 0, "magnetic_order": "none"}, "notes_on_the_results": {"notes": ["The gradients are for atoms at rest. Vzz is the tensor's principal value of largest size, in 10²¹ V/m², and η its asymmetry. C_Q is the size of eQVzz/h, for ⁷⁵As, which has spin 3/2 and Q = +311 mb (Stone, IAEA, INDC(NDS)-0833, 2021). A site's number counts its element's sites in the structure's order. None is given as a value, since a gradient at As didn't settle.", "The gradient at As didn't settle, since its Vzz of about +0.21 changes by 0.12 on a coarser mesh of k-points.", "Vzz at other sites: Pd1 −3.56, Pd2 −1.63, Cd −0.49. Vzz at Pd is unsure, since it's what is left of large parts that cancel, on which our codes have disagreed.", "At another element's site that isn't called unsure, a coarser mesh of k-points may change the gradient by up to a quarter, or by 0.04 × 10²¹ V/m² where it is small."]}, "run_times": {"this_property": ["r²SCAN single point with electric field gradients (7 atoms, 3,468 k-points): 14 s on 16 vCPUs (AMD EPYC).", "r²SCAN single point with electric field gradients (7 atoms, 1,690 k-points): 24 s on 4 vCPUs (AMD EPYC).", "Together these used 5.3 vCPU-minutes."]}}